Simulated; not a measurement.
{"formula": "Ba2FeCl6", "space_group": "P2_1/c", "property": "orbital make-up of the electronic states", "method": {"name": "r²SCAN+U+rVV10 (U = 2.5 eV on Fe), with Löwdin's projections of the states", "program": "our DFT code", "known_error": "In our tests on eleven compounds of Cr to Ni, VASP's U, which acts on other orbitals than our DFT code's, gave the d states 1 to 9 points more of the valence edge, in one made the lowest empty state another band's, and moved the d states' centre up by up to 0.4 eV and the anion's p down by up to 0.6 in the five where those were compared, while another choice of orbitals often changes a share by 10 to 60% of itself."}, "notes": ["Our DFT code projects the states on free atoms' orbitals, made orthogonal by Löwdin's method, and our own script averages over energy, so counts and shares are approximate.", "A shell's centre is the mean energy of the middle 80% of its filled states, over all its element's atoms, and its marks are the means around their 10% and 90% points. Its count includes its share of the bonds, so a formally empty shell has one too.", "Energies are from the valence-band top, and states are counted down to −12 eV, or −17 for Ba 5p and Cl 3p. A shell may have gaps between its marks, so its centre is a mean and needn't be a level. Weight in a distant band can pull a mark far out, and the centre too.", "The U lowers the filled states of the shell that it acts on and raises the empty ones, so these figures depend on its size.", "The shares of the highest filled and the lowest empty state are means over any states that are degenerate with them. Those within 0.3 eV can differ, since a flatter band nearby can outweigh that state.", "The rest of the states lies in shells that aren't named, such as most elements' outer s, or in no orbital, as between the atoms. Most metals' empty p shells aren't projected on, so their neighbours' counts and shares take in part of that weight.", "The empty d shell of Ba is projected on for the shares, and not for the counts.", "The d shell of Ba is wide enough to take in part of the neighbours' states, so its weight in the filled states can be too high.", "These states are calculated without spin–orbit coupling, which would split Ba 5p.", "The remaining notes are on the crystal's structure and ground state.", "In our tests on five chlorides and bromides, the gap in r²SCAN with a U was up to 1.5 eV too narrow.", "r²SCAN+U+rVV10 can choose the wrong magnetic order, or give one to a crystal that really has none."], "caution": "The crystal's structure or ground state is in some doubt; see the notes after the results.", "structure": {"cell": {"a": 6.549, "b": 7.896, "c": 11.362, "beta": 123.54}, "sites": [["Ba", "4e", 0.2884, 0.1026, 0.7415], ["Fe", "2a", 0, 0, 0], ["Cl", "4e", 0.1641, 0.0176, 0.2498], ["Cl", "4e", 0.2078, 0.7094, 0.0471], ["Cl", "4e", 0.3626, 0.1649, 0.0422]], "relaxed_in": "r²SCAN+U+rVV10 (U = 2.5 eV on Fe)", "starting_structure": "a calculated one from the Alexandria database"}, "values": {"filled_shells": {"Ba 5p": {"electrons_per_atom": 6.0, "centre_eV": -11.54, "lower_mark_eV": -11.9, "upper_mark_eV": -11.3}, "Fe 3d": {"electrons_per_atom": 6.2, "centre_eV": -3.41, "lower_mark_eV": -5.0, "upper_mark_eV": -0.2}, "Cl 3p": {"electrons_per_atom": 5.7, "centre_eV": -2.35, "lower_mark_eV": -3.7, "upper_mark_eV": -1.3}}, "shares_within_0.3_eV_of_the_valence_band_top_percent": {"Fe 3d": 85, "Cl 3p": 14, "Ba 5d": 1, "the rest": 1}, "shares_within_0.3_eV_of_the_conduction_band_bottom_percent": {"Fe 3d": 92, "Cl 3p": 4, "Ba 5d": 1, "the rest": 3}, "shares_of_the_highest_filled_state_percent": {"Fe 3d": 83, "Cl 3p": 16, "Ba 5d": 1, "the rest": 1}, "shares_of_the_lowest_empty_state_percent": {"Fe 3d": 90, "Cl 3p": 4, "Ba 5d": 3, "the rest": 3}}, "ground_state": {"method": "r²SCAN+U+rVV10", "program": "our DFT code", "energy_above_hull_meV_per_atom": 0, "magnetic_order": "antiferromagnetic"}, "notes_on_the_results": {"notes": ["The highest energy at which Ba 5p holds most of the states is −11.21 eV, and the next band begins 6.05 eV above that.", "The remaining notes are on the crystal's structure and ground state.", "The electrons with a U may settle in several states, and this is the lowest that a search found in this cell."]}, "run_times": {"this_property": ["Our DFT code, r²SCAN+U+rVV10 single point with density of states, 2 runs (18 atoms, 48 k-points, 378-point k-mesh for the density of states, spin-polarised): 3.7 to 4.0 min each on 16 vCPUs (Intel Xeon).", "Of these, the runs added for the analysis of the shells (methods run: r²SCAN+U+rVV10) used 59 vCPU-minutes.", "Of these, the runs added for the analysis of the band edges (methods run: r²SCAN+U+rVV10) used 64 vCPU-minutes.", "A calculation may also rest on runs that weren't added for it."]}}